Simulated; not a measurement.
{"formula": "LiPb2BrCl4", "space_group": "C2/m", "property": "spin–orbit splittings at the band edges", "method": {"name": "r²SCAN with spin–orbit coupling", "program": "dft", "known_error": "In our tests on 11 semiconductors with no atom heavier than tellurium, r²SCAN's split-off energies were typically 5% under the measured ones (in Carrier and Wei, arXiv:cond-mat/0403409), while its gaps are usually too narrow, and its spin splittings have had only one test against measurement (Sakano et al., arXiv:1205.3005)."}, "notes": ["The bands, and so the gap, were made self-consistent with spin–orbit coupling, with no atom moved.", "The crystal has an inversion, which with time reversal keeps every level twofold, so no band's spins are split.", "Coordinates of k are in the reciprocal axes of the conventional cell.", "The remaining notes are on the crystal's structure and ground state.", "Without spin–orbit coupling, the gap in r²SCAN+rVV10 of a halide of Tl or Pb is typically about 10% too narrow.", "With spin–orbit coupling a gap in r²SCAN+rVV10 is usually too narrow, so it needn't be nearer the real one than the gap without."], "structure": {"cell": {"a": 12.341, "b": 4.041, "c": 8.676, "beta": 113.65}, "sites": [["Li", "2a", 0, 0, 0], ["Pb", "4i", 0.1886, 0, 0.7237], ["Br", "2d", 0, 0.5, 0.5], ["Cl", "4i", 0.1573, 0, 0.3024], ["Cl", "4i", 0.3799, 0, 0.0577]], "relaxed_in": "r²SCAN+rVV10", "starting_structure": "a calculated one from the Alexandria database"}, "values": {"r²SCAN_gap_without_the_coupling_eV": 3.59, "r²SCAN_gap_with_the_coupling_eV": 2.83, "valence_top_at": "zone-boundary point k = (0, 0, 0.5)", "conduction_bottom_at": "zone-boundary point k = (1, 0, 0)", "valence_spin_splitting_meV": 0, "valence_spin_splitting_coefficient_α_eV_Å": 0, "conduction_spin_splitting_meV": 0, "conduction_spin_splitting_coefficient_α_eV_Å": 0}, "ground_state": {"method": "r²SCAN+rVV10", "program": "dft", "energy_above_hull_meV_per_atom": 34, "magnetic_order": "none"}, "notes_on_the_results": {"notes": ["Without the coupling, neither edge is a threefold level that lies clear of the other bands, so no split-off energy is given."]}, "run_times": {"this_property": ["r²SCAN single point, 2 runs (8 atoms): 5 s (54 k-points) and 11 s (216 k-points) on 4 vCPUs (Intel Xeon).", "r²SCAN single point with band energies, 2 runs (8 atoms, 54 k-points): 7 s (bands at 28 k-points) and 11 s (bands at 106 k-points) on 4 vCPUs (Intel Xeon).", "r²SCAN+SOC single point with band energies (8 atoms, 54 k-points, with a search for the band edges over many further k-points): 6 s on 16 vCPUs (Intel Xeon).", "Together these used 3.9 vCPU-minutes."]}}